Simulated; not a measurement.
{"formula": "Sr3Ge2Si2", "space_group": "Immm", "property": "optical response and colour of a metal", "method": {"name": "r²SCAN", "program": "dft", "known_error": "In our tests on 21 metals, its reflectance near 633 nm missed the measured one by 4 percentage points in the median, but by 19 to 28 in copper, TiN and AuAl₂, and in an earlier test by 38 in VN."}, "notes": ["The spectrum is that of independent particles, without local fields or spin–orbit coupling. The free electrons' damping isn't calculated, but taken as 0.1 eV. The transitions between bands are smeared by 0.1 eV, and their lifetimes, which would smooth peaks and dips, are left out.", "A reflectance is a flat surface's at normal incidence, and the colour is that of its mirror reflection in daylight. They and ε are means over polarisations. The film is free-standing and has that mean ε, and the sunlight is AM1.5G. The sphere is far smaller than the wavelength, and a value for a range is a mean over photon energy. The dip is the lowest clear local minimum from 390 to 750 nm, and its place is only rough.", "The lowest plasmon is taken as the first energy at which ε₁ rises through zero with an ε₂ under 2, or under 5 if that zero is sharp. The strongest peak of energy loss can lie far higher."], "values": {"unscreened_plasma_energy_of_free_electrons_eV": 3.31, "least_unscreened_plasma_energy_over_polarisations_eV": 2.3, "polarisation_of_plasmon_and_onset": "along a", "lowest_plasmon_eV": 1.63, "interband_onset_eV": null, "width_of_clear_window_above_plasmon_eV": 0.0, "reflectance_percent": {"450 nm": 38, "550 nm": 28, "633 nm": 26, "650 nm": 26}, "permittivity_at_633_nm": {"ε1": 5.2, "ε2": 5.5}, "dip_in_reflectance": {"wavelength_nm": 650, "reflectance_percent": 26}, "interband_ε2": {"0.5 eV": 25, "0.75 eV": 27, "1 eV": 17, "1.25 eV": 9.4, "1.5 eV": 5.9, "2 eV": 5.5, "3 eV": 18, "5 eV": 7.0}, "colour_CIELAB": {"L*": 60, "a*": 2, "b*": -13, "C*": 14}, "sunlight_absorbed_by_an_opaque_piece_percent": 57, "daylight_through_a_10_nm_film_percent": 53, "width_of_hyperbolic_range_eV": 0.0, "absorption_of_a_small_sphere_in_water_um2_per_um3": {"400 to 700 nm": 9.9, "700 to 1350 nm": 13}, "mean_interband_ε2_from_800_to_2500_nm": 17}, "structure": {"cell": {"a": 4.098, "b": 4.798, "c": 18.644}, "sites": [["Sr", "2a", 0, 0, 0], ["Sr", "4j", 0.5, 0, 0.1818], ["Ge", "4j", 0.5, 0, 0.3595], ["Si", "4i", 0, 0, 0.4353]], "relaxed_in": "r²SCAN", "starting_structure": "a calculated one from the Open Quantum Materials Database"}, "ground_state": {"method": "r²SCAN", "program": "dft", "energy_above_hull_meV_per_atom": 37, "magnetic_order": "none"}, "notes_on_the_results": {"notes": ["The free electrons' plasma energy is 3.31 eV (4.7 along a, 2.3 along b and 2.3 along c). The plasmon is given for light polarised along a, where the crystal conducts best. With the transitions between bands, the lowest plasmon lies at 1.63 eV, where that polarisation's ε₁ rises through zero and ε₂, with the free electrons' part, is 3.9. With such a loss a zero counts only if its width is under a fifth of its energy, and this one's width is 0.32 eV. By axis, the lowest plasmons are: 1.63 eV along a, none under 8 eV (a zero at 0.50 eV is too damped) along b and none under 8 eV (a zero at 0.41 eV is too damped) along c.", "Up to 8 eV, the mean ε₂ of the transitions between bands has a local peak of 17 at 3.0 eV. For light polarised along a, the ε₂ of the transitions between bands is already over 1 at 0.3 eV, the lowest energy that is looked at, so no onset is given. It is over 1 at the plasmon, so no clear window, in which it would stay under 1, opens there.", "At 633 nm, depending on the polarisation, it reflects 25% along a, 23% along b and 30% along c, a contrast of 7 points.", "Between 0.5 and 5 eV, a small sphere of it in water absorbs with its most prominent peak at 1.51 eV, where its cross-section for each volume is 22 μm² per μm³ and ε is −3.2 + 4.3i for the polarisation that absorbs most. By 5 eV that cross-section has risen further, to 72. The sphere's plasmon needs ε₁ near −3.5 and a small ε₂.", "From 3.08 eV to 5.16 eV, ε₁ is negative for one polarisation and positive for another, and that is the widest of several such stretches. But to count as hyperbolic it has to be larger in size than ε₂ in both, and no such range is 0.05 eV wide. Within that stretch it comes nearest at 3.76 eV, where ε is −5.2 + 11i along a, 6.2 + 8.7i along b and −2.4 + 14i along c."]}, "run_times": {"this_property": ["r²SCAN single point with independent-particle optics (7 atoms, 392 k-points, 196-point k-mesh for the optics, 101 bands, k·p interpolation between the k-points): 68 s on 4 vCPUs (AMD EPYC)."]}}